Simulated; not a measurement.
{"formula": "LaLuO3", "space_group": "Pnma", "property": "point defect", "of": {"defect": "interstitial Lu"}, "method": {"name": "r²SCAN supercell at one k-point, searched from several starting structures in PBEsol, corrected for its size, and set against HSE06's band edges", "program": "VASP 6.6.1, with our DFT code for the band edges and the permittivity, and pydefect 0.10.1 for the correction", "known_error": "This sort of defect wasn't checked systematically, but donors' levels deeper than 0.1 eV were 0.4 eV from measured ones on average, and anion vacancies' 0.6 eV; formation energies were 0.5 eV off for Schottky and Frenkel pairs, nearly all in halides, and a like calculation of neutral oxygen vacancies was 0.8 eV off."}, "notes": ["Charges from +3 to −1 were calculated, in a supercell of 80 atoms whose images lie 11.6 Å apart. There, at one mean-value k-point, away from Γ, VASP relaxed 16 defect structures with PBEsol, and then, with r²SCAN, the best at each charge that the defect held. A relaxation stops, often at its first step in the second functional, once it is predicted to gain under 4 meV more in the first or 8 meV in the second, and that gain is counted. One that runs out of steps may have up to 50 meV left. The size correction (after Kumagai and Oba) uses a static permittivity of 27 to 39 by axis.", "The remaining notes are on the crystal's structure and ground state.", "The gap in r²SCAN is typically 20 to 30% too narrow, by our tests."], "caution": "Some of these results are doubtful; see the notes after them.", "structure": {"cell": {"a": 6.009, "b": 8.373, "c": 5.818}, "sites": [["La", "4c", 0.0491, 0.25, 0.4856], ["Lu", "4a", 0, 0, 0], ["O", "4c", 0.4498, 0.25, 0.62], ["O", "8d", 0.1963, 0.5637, 0.6947]], "relaxed_in": "r²SCAN", "starting_structure": "a calculated one from the Materials Project"}, "values": {"host_band_gap_eV": 6.36, "stable_charges": [3, 2, 1, 0, -1], "transition_levels": [{"charges": "+3/+2", "above_valence_band_eV": 4.48, "below_conduction_band_eV": 1.88}, {"charges": "+2/+1", "above_valence_band_eV": 4.71, "below_conduction_band_eV": 1.65}, {"charges": "+1/0", "above_valence_band_eV": 5.04, "below_conduction_band_eV": 1.32}, {"charges": "0/-1", "above_valence_band_eV": 5.11, "below_conduction_band_eV": 1.25}], "formation_energy_with_fermi_level_at_valence_band_top_eV": {"+3": -7.19, "+2": -2.71, "+1": 2.0, "0": 7.05, "-1": 12.16}, "formation_energy_with_fermi_level_in_mid_gap_eV": 2.35, "growth_for_these_energies": {"favours_the_defect": "most", "chemical_potentials_from_elements_at_0_K_eV": {"Lu": -0.38}, "in_equilibrium_with": ["elemental La", "solid Lu₂O₃ from the Materials Project"]}, "opposite_growth": {"chemical_potentials_from_elements_at_0_K_eV": {"Lu": -8.06}, "in_equilibrium_with": ["O₂ gas at 1000 K and 1 bar", "solid La₂O₃ from the Materials Project"], "adds_to_formation_energy_eV": 7.68}, "unpaired_electrons": {"+3": 0, "+2": 1, "+1": null, "0": null, "-1": 0}, "capture_of_a_carrier": {"charge_before": 2, "captures": "hole", "zero_phonon_line_eV": 4.48, "relaxation_energy_eV": 0.99, "mean_phonon_energy_meV": 47, "huang_rhys_factor": null, "classical_barrier_to_nonradiative_capture_eV": 3.09, "emission_peak_if_radiative_eV": 3.49, "emission_width_at_300_K_eV": 0.6}}, "ground_state": {"method": "r²SCAN", "program": "our DFT code", "energy_above_hull_meV_per_atom": 0, "magnetic_order": "none"}, "notes_on_the_results": {"notes": ["Aligned by the mean electrostatic potential, HSE06's valence-band top lies 0.96 eV below r²SCAN's, and its conduction-band bottom 0.70 eV above r²SCAN's, whose gap is 4.70 eV with the supercell's settings. Unless it is said below, a deep level stays put while those edges move, so its depth changes by that edge's shift.", "At a charge of +3, it has 5 O at 2.02 to 2.33 Å, and one La atom has moved 0.7 Å away from it. At a charge of +2, with one unpaired electron and 67% of the atoms' spin on one La and one Lu, it has 5 O at 2.07 to 2.29 Å, and one La atom has moved 0.9 Å away from it. At a charge of +1, with two unpaired electrons and 68% of the atoms' spin on one La and one Lu, it has 4 O at 2.12 to 2.17 Å and 1 La at 2.57 Å, and one La atom has moved 1.0 Å away from it. At a charge of 0, with one unpaired electron and 50% of the atoms' spin on one La and one Lu, it has 5 O at 2.12 to 2.34 Å, and one La atom has moved 0.9 Å away from it. At a charge of −1, it has 5 O at 2.23 to 2.47 Å and 1 La at 2.47 Å, and one La atom has moved 1.5 Å away from it.", "From its element at 0 K, whatever else that would form, it costs 0.38 eV less.", "At a charge of +2 the defect can capture a hole from the valence-band top, which frees 4.48 eV. The atoms then move, by 8.7 amu^½ Å in mass-weighted distance, and give 0.99 eV to phonons, so the emission peaks at 3.49 eV. Of that relaxation, 0.34 eV is the correction for the cell's size, mostly for the ions' polarisation beyond it. The motion and its forces are only those within the cell. By the forces that set off that motion, the phonons' mean energy is 47 meV, and so the Huang–Rhys factor is 21. That makes the band 0.51 eV wide at half its height in the cold, and 0.60 eV at 300 K. The two states' parabolas cross 3.1 eV up, which is the classical barrier to capture without light. Any error in HSE06's gap passes into these energies. Stiff modes rule the phonons' mean energy, and far softer ones the atoms' motion, so that Huang–Rhys factor can't be trusted. In our tests in GaN, this method's emission peaks were 0.15 to 0.9 eV too low.", "The spin isn't settled, since with no unpaired electrons the charge of +1 lies only about 0.03 eV higher than with two; and with three unpaired electrons the charge of 0 lies only about 0.05 eV higher than with one. Much of the conduction-band bottom lies on La, whose 4f levels r²SCAN misplaces, so the defect's levels are less sure than usual.", "O₂ is taken as no richer than at 1000 K and 1 bar, and all else is at 0 K. With the Fermi level less than 2.40 eV above the valence-band top its energy is below zero, so it would form until it had pushed the Fermi level back.", "The charges +2 and 0 are stable by 0.12 eV at most, which is within this method's error, so they may not all be stable. Each charge's spin was chosen at a k-point that splits degenerate levels, and in PBEsol unless another came close there, so a higher one may be the true one. Only its likeliest places were calculated, so a lower one may have been missed. Only the nearest neighbours are listed, so longer bonds may be left out. HSE06 often makes so wide a gap too narrow, by a few tenths of an eV or, in the widest, by over 2 eV, so levels may lie further from one edge or both than is given, and one just inside the true gap may be missed. The edges' error also passes into the formation energies of charged states, and of those with a shallow or localised carrier."]}, "run_times": {"this_property": ["Our DFT code, r²SCAN single point (20 atoms, 36 k-points): 9 s on 4 vCPUs (Intel Xeon 6975P-C).", "Our DFT code, HSE06 single point with band energies (20 atoms, 24 k-points, bands at 1 k-point): 79 s on 16 vCPUs (AMD EPYC).", "Our DFT code, r²SCAN single point with band energies (20 atoms, 64 k-points, bands at 4 k-points): 56 s on 4 vCPUs (Intel Xeon).", "Our DFT code, r²SCAN DFPT Γ-point phonons, permittivity and Born charges with their ground state (20 atoms, 36 k-points, further k-points of its own for the field's response): 2.8 min on 4 vCPUs (Intel Xeon 6975P-C).", "pydefect, finite-size charge corrections, 20 runs: 2 to 5 s each on 4 vCPUs, summing to 52 s.", "Its runs, timed or not, include those on the perfect crystal, and any on an element, but not those behind its hull of competing phases."]}}